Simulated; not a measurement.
{"formula": "ZrIrSi", "space_group": "P-62m", "property": "optical response and colour of a metal", "method": {"name": "r²SCAN", "program": "dft", "known_error": "In our tests on 21 metals, its reflectance near 633 nm missed the measured one by 4 percentage points in the median, but by 19 to 28 in copper, TiN and AuAl₂, and in an earlier test by 38 in VN."}, "notes": ["The spectrum is that of independent particles, without local fields or spin–orbit coupling. The free electrons' damping isn't calculated, but taken as 0.1 eV. The transitions between bands are smeared by 0.1 eV, and their lifetimes, which would smooth peaks and dips, are left out.", "A reflectance is a flat surface's at normal incidence, and the colour is that of its mirror reflection in daylight. They and ε are means over polarisations. The film is free-standing and has that mean ε, and the sunlight is AM1.5G. The sphere is far smaller than the wavelength, and a value for a range is a mean over photon energy.", "The lowest plasmon is taken as the first energy at which ε₁ rises through zero with an ε₂ under 2, or under 5 if that zero is sharp. The strongest peak of energy loss can lie far higher. Over 8 eV ε₁ often grazes zero, so the plasmon can be many eV wide, and another zero could have counted. Its energy hasn't been tested against measurement."], "caution": "The crystal's structure or ground state is in some doubt; see the notes after the results.", "values": {"unscreened_plasma_energy_of_free_electrons_eV": 2.59, "least_unscreened_plasma_energy_over_polarisations_eV": 2.12, "polarisation_of_plasmon_and_onset": "along c", "lowest_plasmon_eV": 20.45, "interband_onset_eV": null, "reflectance_percent": {"450 nm": 47, "550 nm": 52, "633 nm": 51, "650 nm": 51}, "permittivity_at_633_nm": {"ε1": 13, "ε2": 21}, "interband_ε2": {"0.5 eV": 17, "0.75 eV": 36, "1 eV": 25, "1.25 eV": 20, "1.5 eV": 19, "2 eV": 21, "3 eV": 18, "5 eV": 11}, "colour_CIELAB": {"L*": 77, "a*": -2, "b*": 4, "C*": 4}, "sunlight_absorbed_by_an_opaque_piece_percent": 50, "daylight_through_a_10_nm_film_percent": 20, "width_of_hyperbolic_range_eV": 0.0, "absorption_of_a_small_sphere_in_water_um2_per_um3": {"400 to 700 nm": 10, "700 to 1350 nm": 4.1}, "mean_interband_ε2_from_800_to_2500_nm": 25}, "structure": {"cell": {"a": 6.461, "c": 3.973}, "sites": [["Zr", "3f", 0.4256, 0, 0], ["Ir", "3g", 0.7529, 0, 0.5], ["Si", "1a", 0, 0, 0], ["Si", "2d", "1/3", "2/3", 0.5]], "relaxed_in": "r²SCAN", "starting_structure": "a calculated one from the Alexandria database"}, "ground_state": {"method": "r²SCAN", "program": "dft", "energy_above_hull_meV_per_atom": 36, "magnetic_order": "none"}, "notes_on_the_results": {"notes": ["The free electrons' plasma energy is 2.59 eV (2.1 across c and 3.3 along c). The plasmon is given for light polarised along c, where the crystal conducts best. That polarisation's ε₁ first rises through zero at 0.48 eV, but with an ε₂ of 23 that is too damped to count as a plasmon. The lowest zero that is sharp, or has little loss, is the plasmon at 20.45 eV.", "Up to 8 eV, the mean ε₂ of the transitions between bands has local peaks of 35 at 0.8 eV and 23 at 2.2 eV. For light polarised along c, the ε₂ of the transitions between bands is already over 1 at 0.3 eV, the lowest energy that is looked at, so no onset is given. A clear window, in which it stays under 1 just above the plasmon, is looked for only where the plasmon lies under 5 eV.", "The absorption of a small sphere of it in water has no strong, clear peak between 0.5 and 5 eV, but rises to 45 μm² per μm³ by 5 eV. The sphere's plasmon needs ε₁ near −3.5 and a small ε₂.", "From 4.30 eV to 5.12 eV, ε₁ is negative for one polarisation and positive for another, and that is the widest of several such stretches. But to count as hyperbolic it has to be larger in size than ε₂ in both, and no such range is 0.05 eV wide. Within that stretch it comes nearest at 4.44 eV, where ε is −1.9 + 13i across c and 3.2 + 13i along c.", "The remaining notes are on the crystal's structure and ground state.", "The crystal lies 36 meV per atom above another structure of this formula, one from the Materials Project in space group Pnma."]}, "run_times": {"this_property": ["r²SCAN single point with independent-particle optics (9 atoms, 539 k-points, 124 bands, k·p interpolation between the k-points): 68 s on 4 vCPUs (Intel Xeon)."]}}